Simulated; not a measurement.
{"step": "Mo(acac)3* + H* → Mo(acac)2* + Hacac*", "covered_by": "H*, 16 in the cell, or 9.1 a nm²", "abbreviations": {"Hacac": "acetylacetone (enol), C5H8O2", "acac": "acetylacetonate, C5H7O2"}, "face": "Mo(110)", "about": "Part of a network of reactions for the thermal atomic layer deposition of Mo on itself. The slab was cut from the crystal at rev-vdW-DF2's lattice (a = 3.149 Å), and is 6.7 Å thick, with its lowest 50% of atoms held. In rev-vdW-DF2's tests of this slab with Cl, CO and an adatom, a finer k-mesh than the energies' moved an energy of adsorption by up to 0.03 eV (1.5%), a wider cell (where the site was the same) by 0.02 eV (0.8%), and more held layers by 0.02 eV (0.9%), where the percentages are of those energies' mean size. ", "method": "Plane-wave PAW DFT in our DFT code. rev-vdW-DF2 made the structures and vibrations, from starts that learned potentials proposed, and r²SCAN+rVV10, optB88-vdW and RPBE are single points on those structures. optB88-vdW is close kin to rev-vdW-DF2, so their agreement shows little. RPBE has no dispersion, so it binds large fragments too weakly, to the slab and to each other. A star marks what is adsorbed. Energies are electronic, with no zero-point energy unless they say so. PET-MAD ran with D3 dispersion. The slab is Mo100, with its lowest 50 atoms held, in a cell of 1.75 nm² by 27.5 Å, with a dipole correction. Its k-mesh is 2×2 shifted for structures and 3×3 for energies, which are extrapolated from a Gaussian smearing of 0.2 eV. Each energy had a search for lower electronic states. rev-vdW-DF2's also tested for a magnet, and the other methods have spin only where it found one. In a bond or a structure the slab's atoms are marked (s) and the layer's (l), and z is from the slab's highest atom under the layer alone. Atoms count as bonded within 1.22 times the sum of their covalent radii plus 0.1 Å, and hollows of different stacking aren't told apart. Wavenumbers are with the slab held still, so by the reduced mass the stretch of a bond to one of its atoms is too low, by up to about half where that atom is much the lighter. The layer is held still too, so the stretch of a heavy atom's bond to one of its light atoms can be several times too low. The layer's copies are spectators, and whatever the equation names is added to them. Every structure has that same count, which stay whole on the slab but are arranged anew, and its energy is taken against the layer alone, as its own search arranged it, which needn't be the lowest way. What is added can squeeze the spectators into the rest of a small cell, which can cost more than on a wide face at this coverage. Only a metal atom that is added, bare or in a complex, may bond to spectators, and not if one of its ligands is their like. Any other bond to one counts as another species, and so as another step. Whether such a layer would form, or last at a process's temperature, isn't tested here. Each reactant and product is at its lowest found, in a cell of its own with the whole layer. But Mo(acac)3* was sought by landing the free molecule, so a lower form may lie behind a barrier. A path may pass through such a form, and the values still count from the given one.", "the_layer_alone_in_rev-vdW-DF2": {"copies_by_their_bonds": {"H to 3 Mo": 16}}, "search": "The learned potential PET-MAD began 64 scans, tried tops in 192 further arrangements of the spectators, and refined the lowest. DFT tried 3 of its lowest paths, and a lower one may exist. Moves between sites, of the spectators too, are taken to be faster than the step.", "known_errors": ["Against 15 barriers of small molecules on Ru, Rh, Ir and NiAl, derived from measurements (three are those of functionals that match molecular beams, one of them RPBE), the mean absolute error was 0.41 eV (46% of the mean size) in rev-vdW-DF2, 0.50 (55%) in r²SCAN+rVV10, 0.35 (39%) in optB88-vdW and 0.16 (18%) in RPBE. On average rev-vdW-DF2 put the 7 from the gas 0.56 eV (77%) too low, the 5 splittings on the surface 0.29 eV (31%) too low and the 3 recombinations 0.28 eV (22%) too high. In rev-vdW-DF2, 29 differences between them of over 0.2 eV (0.87 on average) were 58% off, and 86% had the right sign. So rev-vdW-DF2 missed our pass mark (0.2 eV and 25%, with differences under 50% off and 85% right in sign). RPBE met it. Trends between faces are barely tested. No measured case had a halogen, a precursor or a large ligand, or was on Mo or a silicide.", "In all 26 whole reactions that were checked against tabulated enthalpies (of metal halides, carbonyls and RuO₄), all four methods put the way from the gaseous precursor to the film too far uphill, by a mean 1.6 to 1.9 eV a molecule (47% to 57% of the mean size). Their spread doesn't show this error, and how it's shared among the steps is unknown.", "That check is of clean faces. Among spectators only two values were checked, water's binding among O on Ru and CO's barrier to burning among O on Rh (with 0.44 of a layer, against the measured 0.5), and the mean absolute error was 0.18 eV (20% of the mean size) in rev-vdW-DF2, 0.33 (37%) in r²SCAN+rVV10, 0.18 (21%) in optB88-vdW and 0.27 (30%) in RPBE. These are too few for a pass.", "A lower arrangement may exist. A fragment that is no step's reactant has seldom had such a start.", "Of 161 random states and tops on covered faces, a search twice as long from another seed found one lower by over 0.1 eV for 29 (18%), by 1.12 eV at most, and only a higher one for 25. It found one for 1 of the 2 that had none.", "In 14 random cases with no spin in the narrower cells, VASP's r²SCAN+rVV10 gave the saddles' heights over their two ends within 0.008 eV of this program's on average (1.0% of their mean size), and 0.04 eV at worst."], "outcome": "The top is a saddle that was converged on DFT's forces, with a negative curvature along its mode. DFT relaxations from its two sides gave the structures before and after it. Those could stop at 0.05 eV/Å, so either may be a shelf and no true minimum. It's the highest point of a path of several stages, not all of which DFT followed.", "top_above_the_reactants_eV": {"covered": {"rev-vdW-DF2": 2.73, "r²SCAN+rVV10": 2.95, "optB88-vdW": 2.71, "RPBE": 2.54, "range": "0.41 eV, 15% of their mean size (0.24 eV without RPBE)"}}, "rates": {"about": "By transition-state theory, at kT/h over the highest in free energy of the top and the two sides, with no tunnelling, diffusion or count of equivalent paths. Where two fragments meet, a constant is per site, and is to be multiplied by both coverages. The adsorbate's atoms vibrate harmonically on a rigid slab, with imaginary modes and those under 50 cm⁻¹ raised to that, which understates the entropy of what is loosely bound. They leave out the layer's own vibrations and the entropy of its arrangements. The products apart have no energy here, so no rise to them is counted.", "°C": [200, 300, 400], "forward": {"rev-vdW-DF2_zero_point_change_to_the_top_eV": 0.06, "rev-vdW-DF2_prefactor_over_the_top_at_300_°C_per_s": "1.6e+13", "log10_rate_constant_per_s": {"rev-vdW-DF2": [-16.6, -11.4, -7.7], "r²SCAN+rVV10": [-18.9, -13.3, -9.3], "optB88-vdW": [-16.4, -11.2, -7.6], "RPBE": [-14.6, -9.7, -6.3], "range": [4.3, 3.6, 3.0], "range_without_RPBE": [2.5, 2.1, 1.7]}}}, "in_rev-vdW-DF2": {"apart": {"Mo(acac)3*": "Mo to 4 Mo; C to 2 Mo (×2); O to 2 Mo; C to 1 Mo (×4); O to 1 Mo (×4)", "H*": "H to 3 Mo"}, "along_the_path": {"before": {"eV_against_the_top_on_the_structures_mesh": -1.4, "parting_Mo1–O29_Å": 2.08, "forming_O21–H44_Å": 1.01, "bonded": "Mo to 4 Mo; C to 1 Mo (×5); O to 1 Mo (×5); C to 2 Mo"}, "top": {"eV_against_the_top_on_the_structures_mesh": 0.0, "parting_Mo1–O29_Å": 2.99, "forming_O21–H44_Å": 0.99, "bonded": "Mo to 4 Mo; C to 2 Mo; O to 1 Mo (×5); C to 1 Mo (×4)"}, "after": {"eV_against_the_top_on_the_structures_mesh": -0.12, "parting_Mo1–O29_Å": 3.66, "forming_O21–H44_Å": 1.0, "bonded": "Mo to 4 Mo; H to 1 Mo; C to 2 Mo; O to 1 Mo (×5); C to 1 Mo (×4)"}}, "at_the_top": {"bonds_to_the_slab_Å": {"Mo1–Mo(s)": [2.62, 2.74, 2.9, 3.06], "C6–Mo(s)": [2.65, 2.65], "O7–Mo(s)": [2.13], "C8–Mo(s)": [2.3], "C10–Mo(s)": [2.46], "O15–Mo(s)": [2.12], "C20–Mo(s)": [2.33], "O21–Mo(s)": [2.29], "C22–Mo(s)": [2.4], "O29–Mo(s)": [2.26], "O43–Mo(s)": [2.35]}, "own_bonds_Å": {"C2–C6": 1.51, "Mo1–O7": 2.07, "C6–O7": 1.38, "C6–C8": 1.44, "C8–C10": 1.42, "C10–C11": 1.51, "Mo1–O15": 2.03, "C10–O15": 1.41, "C16–C20": 1.52, "C20–O21": 1.46, "C20–C22": 1.46, "C22–C24": 1.4, "C24–C25": 1.5, "C24–O29": 1.34, "C30–C34": 1.5, "Mo1–O35": 2.06, "C34–O35": 1.3, "C34–C36": 1.4, "C36–C38": 1.4, "C38–C39": 1.49, "Mo1–O43": 2.07, "C38–O43": 1.31}, "bader_charge_e": -1.97, "bader_charges_e": {"Mo1": 1.29, "C2": -0.02, "C6": 0.35, "O7": -1.09, "C8": -0.15, "C10": 0.28, "C11": 0.01, "O15": -1.07, "C16": 0.01, "C20": 0.14, "O21": -1.07, "C22": -0.17, "C24": 0.57, "C25": 0.02, "O29": -1.16, "C30": 0.03, "C34": 0.7, "O35": -1.13, "C36": -0.04, "C38": 0.65, "C39": 0.01, "O43": -1.17}, "work_function_eV": {"the_layer_alone": 4.84, "with_it": 3.42}, "wavenumbers_cm-1": "54i 43 61 73 75 86 98 105 113 115 128 134 138 153 159 167 174 176 191 212 216 222 224 226 239 247 248 252 254 260 269 279 287 290 306 348 373 373 396 424 431 437 449 456 457 505 538 542 550 574 619 622 630 645 717 746 751 781 804 814 839 862 921 929 936 944 982 990 991 1000 1000 1005 1006 1007 1010 1011 1040 1045 1136 1138 1178 1182 1231 1244 1268 1298 1328 1329 1342 1344 1344 1349 1350 1352 1371 1391 1403 1404 1405 1408 1416 1417 1423 1424 1425 1447 1458 1460 1470 1520 2536 2883 2885 2897 2917 2933 2942 2950 2954 2971 2995 2998 3007 3021 3040 3040 3045 3046 3063 3065 3108 3228", "to_the_nearest_spectators_Å": ["H28–H(l) 2.14", "H41–H(l) 2.22", "O7–H(l) 2.30"]}}, "notes": ["Some of the clean face's values are from a cell of another width."], "doubts": ["Some of these results are doubtful; see the notes after them."], "notes_on_the_results": {"doubts": ["The new bond has already formed in the minimum before this top. DFT didn't follow the way there, so the barrier may be too low.", "On the clean face, past the top the new bond has formed, but the products are still joined. DFT didn't follow the rest of the way, so the barrier may be too low."]}, "run_times": ["a search for a fragment's layers with the learned potential PET-MAD (142 atoms): 2,122 s on 16 vCPUs (AMD EPYC).", "anneals by molecular dynamics, and relaxations with a learned potential, and not DFT (116 atoms): 119 s on one shared H100.", "relaxations with a learned potential, and not DFT (116 atoms): 2 s on one shared H100.", "rev-vdW-DF2 relaxation of a slab in our DFT code, 4 runs (116 atoms): 77 to 88 s each on 16 vCPUs (AMD EPYC).", "rev-vdW-DF2 single point on a slab in our DFT code, with a search for lower electronic states, 2 runs (116 atoms): 53 to 385 s each on 16 vCPUs (AMD EPYC).", "a search for a fragment's poses with the learned potential PET-MAD (143 atoms): 2,936 s on 16 vCPUs (AMD EPYC).", "a search for a step's saddles with the learned potential PET-MAD, 2 runs (144 to 160 atoms): 7,790 to 7,812 s each on 16 vCPUs (AMD EPYC).", "a search for a fragment's poses among spectators with the learned potential PET-MAD (159 atoms): 2,736 s on 16 vCPUs (AMD EPYC).", "rev-vdW-DF2 search for a saddle and its ends in our DFT code, with the learned potential PET-MAD choosing the steps (160 atoms): 7,786 s on 16 vCPUs (Intel Xeon).", "a run of our DFT code that needed more memory, 2 runs (116 to 160 atoms): 600 to 861 s each on 16 vCPUs (AMD EPYC, Intel Xeon).", "rev-vdW-DF2 single point on a slab in our DFT code, with a search for lower electronic states, 2 runs (116 to 160 atoms): 285 to 473 s each on 32 vCPUs (AMD EPYC).", "r²SCAN+rVV10 single point on a slab in our DFT code, with a search for lower electronic states, 2 runs (116 to 160 atoms): 352 to 1,134 s each on 16 vCPUs (AMD EPYC, Intel Xeon).", "optB88-vdW single point on a slab in our DFT code, with a search for lower electronic states, 2 runs (116 to 160 atoms): 93 to 136 s each on 16 vCPUs (AMD EPYC).", "RPBE single point on a slab in our DFT code, with a search for lower electronic states, 2 runs (116 to 160 atoms): 80 to 128 s each on 16 vCPUs (AMD EPYC).", "rev-vdW-DF2 force constants of an adsorbate by finite differences in our DFT code, 8 runs (160 atoms): 1,324 to 3,251 s each on 16 vCPUs (AMD EPYC, Intel Xeon)."]}